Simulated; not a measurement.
{"formula": "TlSr2LaS4", "space_group": "P2/m", "property": "band gap", "method": {"name": "HSE06, without phonons or spin–orbit coupling, but for the values that name the coupling", "program": "dft", "known_error": "In our tests on 150 semiconductors to which it gave 1 to 4 eV, HSE06 missed the measured gap by 0.3 eV on average, and was up to about 1 eV too narrow in ionic ones."}, "notes": ["HSE06's band edges were sought on its k-mesh, at points where the ground state's bands lie at or near their edges, and where its own levels pointed to a narrower gap. So a place that symmetry doesn't fix is usually taken from those bands, and is only rough.", "The change that spin–orbit coupling makes to the gap is from HSE06 made self-consistent with it.", "Coordinates of k are in the reciprocal axes of the conventional cell."], "values": {"band_gap_eV": 1.24, "gap_type": "indirect", "valence_top_at": "zone-boundary point k = (0, 0, 0.5)", "conduction_bottom_at": "Γ", "least_direct_gap_eV": 1.93, "least_direct_gap_at": "near k = (0.16, 0, −0.43)", "band_gap_with_spin_orbit_eV": 1.23, "least_direct_gap_with_spin_orbit_eV": 1.92}, "structure": {"cell": {"a": 7.288, "b": 4.278, "c": 7.503, "beta": 108.72}, "sites": [["Tl", "1a", 0, 0, 0], ["Sr", "1e", 0.5, 0.5, 0], ["Sr", "1g", 0.5, 0, 0.5], ["La", "1f", 0, 0.5, 0.5], ["S", "2m", 0.2464, 0, 0.7341], ["S", "2n", 0.2567, 0.5, 0.2754]], "relaxed_in": "r²SCAN+rVV10", "starting_structure": "a calculated one from the Alexandria database"}, "ground_state": {"method": "r²SCAN+rVV10", "program": "dft", "energy_above_hull_meV_per_atom": 74, "band_gap_eV": 0.86, "band_gap_with_spin_orbit_eV": 0.85, "magnetic_order": "none"}, "run_times": {"this_property": ["HSE06 single point with band energies, 2 runs (8 atoms): 8 s (16 k-points, bands at 1 k-point) and 40 s (80 k-points, bands at 4 k-points) on 16 vCPUs (Intel Xeon).", "HSE06+SOC single point with band energies (8 atoms, 16 k-points, bands at 1 k-point): 23 s on 16 vCPUs (AMD EPYC).", "Together these used 19 vCPU-minutes."]}}